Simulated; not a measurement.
{"formula": "BiNi9TeS8", "space_group": "P4/mmm", "property": "magnetic moments under pressure", "method": {"name": "r²SCAN, from cells of slightly less and more volume with the shape and atoms relaxed, at 0 K", "program": "dft", "known_error": "In our tests of r²SCAN on three strongly magnetic metals, the net moment's fall with pressure was within 12% of the measured one in two of them, but three times too small in YFe₂, and in 29 crystals whose d ln m/d ln V was 1 or more, another meta-GGA found no magnetic order in half, and typically differed by a factor of two in the rest."}, "notes": ["The values leave out spin–orbit coupling."], "caution": "The crystal's structure or ground state is in some doubt; see the notes after the results.", "structure": {"cell": {"a": 7.277, "c": 5.411}, "sites": [["Bi", "1a", 0, 0, 0], ["Ni", "1b", 0, 0, 0.5], ["Ni", "8t", 0.1779, 0.5, 0.2506], ["Te", "1d", 0.5, 0.5, 0.5], ["S", "4j", 0.2711, 0.2711, 0], ["S", "4m", 0.3136, 0, 0.5]], "relaxed_in": "r²SCAN", "starting_structure": "a calculated one from the Materials Project"}, "values": {"log_moment_slope_with_log_volume": 13.0, "hydrostatic_bulk_modulus_GPa": 94.0}, "ground_state": {"method": "r²SCAN", "program": "dft", "energy_above_hull_meV_per_atom": 42, "magnetic_order": "antiferromagnetic", "kind_of_order_is_decided_in_this_method": false}, "notes_on_the_results": {"notes": ["With 2% less and more volume (steps of 0.02 in ln V), and the shape and atoms relaxed, in the same magnetic order, the pressure changes by +2.00 and −1.76 GPa, which is a bulk modulus of 94.0 GPa. Each 1% of volume changes a by 0.27% and c by 0.46%.", "The integral of the spin density's size, which is 0.23 μB per atom, changes by −28.09% when squeezed and by +23.85% when stretched, so d ln m/d ln V is 12.98.", "The remaining notes are on the crystal's structure and ground state.", "The magnetic order is undecided, since the lowest states are too close to rank with confidence. DFT often gives a metal weak moments that the real one lacks, so this one's may not be real."]}, "run_times": {"this_property": ["r²SCAN relaxation in a fixed cell, 9 runs (19 atoms, 300 k-points, spin-polarised): from 64 s (2 steps) to 1.9 min (4 steps) on 16 vCPUs (AMD EPYC), summing to 13 min."]}}